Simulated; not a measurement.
{"formula": "C16H12N6Pd", "space_group": "P2_1/c", "property": "spin–orbit splittings at the band edges", "method": {"name": "r²SCAN with spin–orbit coupling", "program": "dft", "known_error": "In our tests on 11 semiconductors with no atom heavier than tellurium, r²SCAN's split-off energies were typically 5% under the measured ones (in Carrier and Wei, arXiv:cond-mat/0403409), while its gaps are usually too narrow, and its spin splittings have had only one test against measurement (Sakano et al., arXiv:1205.3005)."}, "notes": ["The bands, and so the gap, were made self-consistent with spin–orbit coupling, with no atom moved.", "The crystal has an inversion, which with time reversal keeps every level twofold, so no band's spins are split.", "The remaining notes are on the crystal's structure and ground state.", "In a crystal of molecules, the gap in r²SCAN+rVV10 was typically 35 to 45% narrower than by G₀W₀ in our tests."], "caution": "Some of these results are doubtful; see the notes after them.", "structure": {"cell": {"a": 11.425, "b": 5.129, "c": 14.312, "beta": 124.49}, "sites": [["Pd", "2a", 0, 0, 0], ["C", "4e", 0.0234, 0.0635, 0.3875], ["C", "4e", 0.1113, 0.611, 0.8801], ["C", "4e", 0.1271, 0.6012, 0.1727], ["C", "4e", 0.2297, 0.0478, 0.7647], ["C", "4e", 0.2475, 0.5246, 0.9638], ["C", "4e", 0.3017, 0.6287, 0.6884], ["C", "4e", 0.3711, 0.5214, 0.32], ["C", "4e", 0.4081, 0.7355, 0.2821], ["N", "4e", 0.1064, 0.2375, 0.4712], ["N", "4e", 0.1648, 0.6926, 0.6356], ["N", "4e", 0.2431, 0.1863, 0.5183], ["H", "4e", 0.08, 0.7765, 0.8246], ["H", "4e", 0.1969, 0.2118, 0.7925], ["H", "4e", 0.3227, 0.0361, 0.1524], ["H", "4e", 0.3487, 0.6037, 0.988], ["H", "4e", 0.4525, 0.0902, 0.8926], ["H", "4e", 0.4822, 0.2034, 0.6754]], "relaxed_in": "r²SCAN+rVV10", "starting_structure": "a measured one from the Crystallography Open Database"}, "values": {"r²SCAN_gap_without_the_coupling_eV": 2.43, "r²SCAN_gap_with_the_coupling_eV": 2.4, "valence_top_at": "Γ", "conduction_bottom_at": "Γ", "valence_spin_splitting_meV": 0, "valence_spin_splitting_coefficient_α_eV_Å": 0, "conduction_spin_splitting_meV": 0, "conduction_spin_splitting_coefficient_α_eV_Å": 0}, "ground_state": {"method": "r²SCAN+rVV10", "program": "dft", "energy_above_hull_meV_per_atom": 231, "magnetic_order": "none"}, "notes_on_the_results": {"notes": ["Without the coupling, the valence edge at Γ has three levels within 138 meV. With it, the second pair of levels there lies 50 meV lower than the first, and the third 190 meV lower. The closest fit to one threefold level has a split-off energy of 126 meV. That doesn't count as a value, since without the coupling another level lies only 58 meV beyond them, and may be among those pairs.", "Without the coupling, the conduction edge isn't a threefold level that lies clear of the other bands, so it gets no split-off energy."]}, "run_times": {"this_property": ["r²SCAN single point, 2 runs (70 atoms): 11 s (16 k-points) and 26 s (60 k-points) on 16 vCPUs (Intel Xeon).", "r²SCAN single point with band energies, 2 runs (70 atoms, 16 k-points): 8 s (bands at 22 k-points) and 45 s (bands at 46 k-points) on 16 vCPUs.", "r²SCAN+SOC single point with band energies (70 atoms, 16 k-points, with a search for the band edges over many further k-points): 46 s on 16 vCPUs (Intel Xeon).", "Together these used 36 vCPU-minutes."]}}